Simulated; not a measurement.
{"formula": "Mn2PdTe6", "space_group": "P-31m", "property": "band gap", "method": {"name": "HSE06, without phonons or spin–orbit coupling", "program": "dft", "known_error": "In our tests HSE06 left no gap in two magnets that are measured to have one of about 1 eV or more."}, "notes": ["The calculation keeps the crystal's symmetry, so it could miss a gap that needs orbitals or charges to order, or atoms to pair.", "The remaining notes are on the crystal's structure and ground state.", "r²SCAN+rVV10 can give a metal moments that are too large, or that the real one lacks, and can choose the wrong order."], "structure": {"cell": {"a": 6.879, "c": 5.649}, "sites": [["Mn", "2c", "1/3", "2/3", 0], ["Pd", "1a", 0, 0, 0], ["Te", "6k", 0.3333, 0, 0.2577]], "relaxed_in": "r²SCAN+rVV10", "starting_structure": "a calculated one from the Alexandria database"}, "values": {"band_gap_eV": 0.0}, "ground_state": {"method": "r²SCAN+rVV10", "program": "dft", "energy_above_hull_meV_per_atom": 25, "band_gap_eV": 0.0, "band_gap_with_spin_orbit_eV": 0.0, "magnetic_order": "ferromagnetic"}, "notes_on_the_results": {"notes": ["Neither spin has a gap at the Fermi level in HSE06."]}, "run_times": {"this_property": ["HSE06 single point with band energies, 2 runs (9 atoms, 80 k-points, bands at 8 k-points, spin-polarised): 76 to 98 s each on 16 vCPUs (AMD EPYC).", "PBEsol+U single point, 2 runs (9 atoms, 12 k-points, spin-polarised): 5 to 6 s each on 4 vCPUs (AMD EPYC).", "PBEsol+U search for the lowest filling of the orbitals (9 atoms, 12 k-points, spin-polarised, light settings): 5 s on 4 vCPUs (AMD EPYC).", "Together these used 47 vCPU-minutes."]}}